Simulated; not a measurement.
{"formula": "K3CrNp3S8", "space_group": "R-3m", "property": "plasma frequency and Fermi velocity", "method": {"name": "r²SCAN+rVV10", "program": "The DFT code and BoltzTraP2 26.3.1", "known_error": "In our tests on 28 metals, its plasma frequencies missed the measured ones by 13% in the median and were mostly too high, most of all in the magnets Fe and FeSn, at 1.7 and 2.6 times the measured."}, "notes": ["BoltzTraP2 interpolated the bands from 189 irreducible k-points. The sums over the Fermi surface are at 300 K, without spin–orbit coupling. The plasma frequency is Drude's, unscreened. All electrons are taken to have one mean free path λ, which isn't calculated. Correlations that make electrons heavier are left out.", "In reality an actinide's 5f bands are much changed by spin–orbit coupling and by correlation, which are left out, so these figures are only a rough guide wherever those bands reach the Fermi level.", "These are the figures of the magnetic order that is given, and can change much with that order.", "The remaining notes are on the crystal's structure and ground state.", "A partly filled 5f shell has several states in r²SCAN, and a calculation can end in one that is up to 0.1 eV per atom above the lowest, with another gap and another ranking of the magnetic orders.", "The ground state's moments on neptunium are the spins alone, without the orbital moments that spin–orbit coupling brings. The real moments on neptunium, and their order, may be quite different, or they may vanish.", "r²SCAN puts the filled 5f levels of neptunium too high and the empty ones too low, which can close a gap, and then makes its magnetic order unreliable.", "Without a U, r²SCAN+rVV10 can turn an insulating sulfide or selenide with moments into a metal, as r²SCAN did GaV₄S₈ in our tests, though most such metals had no gap in HSE06 either.", "r²SCAN+rVV10 can give a metal moments that are too large, or that the real one lacks, and can choose the wrong order."], "caution": "Some of these results are doubtful; see the notes after them.", "values": {"plasma_frequency_eV": 0.97, "rms_fermi_velocity_1e5_m_per_s": 2.32, "resistivity_times_mean_free_path_1e-16_ohm_m2": 124, "lowest_plasma_frequency_eV": 0.03, "highest_plasma_frequency_eV": 1.19, "resistivity_times_mean_free_path_along_best_axis_1e-16_ohm_m2": 82.7, "resistivity_times_mean_free_path_along_worst_axis_1e-16_ohm_m2": null, "spin_polarisation_of_current_percent": 100}, "structure": {"cell": {"a": 7.896, "c": 22.254}, "sites": [["K", "9d", 0.5, 0, 0.5], ["Cr", "3a", 0, 0, 0], ["Np", "9e", 0.5, 0, 0], ["S", "6c", 0, 0, 0.2633], ["S", "18h", 0.1539, 0.8461, 0.0634]], "relaxed_in": "r²SCAN+rVV10", "starting_structure": "a calculated one from the Alexandria database"}, "ground_state": {"method": "r²SCAN+rVV10", "program": "dft", "energy_above_hull_meV_per_atom": 54, "magnetic_order": "ferromagnetic", "kind_of_order_is_decided_in_this_method": false}, "notes_on_the_results": {"notes": ["The plasma frequency is 1.19 eV in the ab plane and 0.03 along c, with a root mean square of 0.97.", "The resistivity times λ is 82.7 × 10⁻¹⁶ Ω m² in the ab plane and over 100000 along c, with a harmonic mean of 124. A product of over 999 isn't given as a value, since it is only rough, and the k-mesh's noise can make it far too low.", "The mean plasma frequency is 0.97 eV for the majority spin and 0.00 eV for the minority spin, which add in squares. In these sums the two spins have 0.18 and 0.00 states per eV and atom. With one relaxation time, the current's spin polarisation is 100%, in favour of the majority spin.", "A plasma frequency under 0.2 eV may be mostly the k-mesh's noise.", "The remaining notes are on the crystal's structure and ground state.", "The magnetic order is undecided, since the lowest states are too close to rank with confidence.", "The Cr ions lie on a symmetry axis and, by a rough count from the net moment, may have their d level partly filled, and no run started from a Jahn–Teller distortion that alternates from ion to ion. So r²SCAN+rVV10 could have missed a gap that needs such a distortion, or an order of the orbitals or charges."]}, "run_times": {"this_property": ["r²SCAN+rVV10 single point with band energies, 5 runs (15 atoms, 400 k-points, spin-polarised): from 2.4 min (bands at 72 k-points) to 4.8 min (bands at 320 k-points) on 16 vCPUs (Intel Xeon), summing to 18 min.", "BoltzTraP2, band interpolation and Boltzmann transport, 3 runs (15 atoms, 6 bands): from 2 s (32 irreducible k-points) to 2 s (189 irreducible k-points) on 4 vCPUs (AMD EPYC), summing to 6 s.", "Together these used 4.7 vCPU-hours."]}}